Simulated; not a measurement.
{"formula": "TiCrIr6", "space_group": "P-6m2", "property": "magnetic ground state among collinear orders", "method": {"name": "r²SCAN", "program": "dft", "known_error": "On metals of V to Ni other than oxides and halides in our tests, it told rightly whether a magnet has a net moment or is an antiferromagnet in 82 of 96, made strong magnets' net moments 14% too large on average, and gave moments to 13 of 22 that have no magnetic order. Its competing phases and elements may have used any of our builds. Put on one zero, their energies agreed within 0.13 meV per atom in nine of ten, but about one magnetic run in fifty ended in another state."}, "notes": ["The moments are spins alone, and a site's is that within a sphere whose radius is about 0.4 of its atom's shortest bond.", "A label such as Ir2 counts that element's sites, in the structure's order.", "The values with spin–orbit coupling rest on a further run, with no atom moved and the spins started along c. All the others leave it out.", "r²SCAN puts the magnetic metals Cr, Fe and Co too low in energy beside many of their compounds, so one that has been made can seem unstable, most of all where that element is among its competing phases.", "Plain r²SCAN's moments in the antiferromagnetic metals that we tested were about right where the measured ones are large, but 1 to 2 μB too high where those are about 2 μB or less. Plain r²SCAN also gives moments, small or large, to many metals that have no magnetic order."], "caution": "Some of these results are doubtful; see the notes after them.", "structure": {"cell": {"a": 5.447, "c": 4.359}, "sites": [["Ti", "1a", 0, 0, 0], ["Cr", "1d", "1/3", "2/3", 0.5], ["Ir", "3j", 0.4968, 0.5032, 0], ["Ir", "3k", 0.8309, 0.1691, 0.5]], "relaxed_in": "r²SCAN", "starting_structure": "a calculated one from the Open Quantum Materials Database"}, "values": {"magnetic_order": "antiferromagnetic", "kind_of_order_is_decided_in_this_method": true, "net_moment_μB_per_formula_unit": 0.0, "site_moments_μB": {"Cr": [2.01, -2.01], "Ir2": [0.08, -0.08]}, "with_spin_orbit": {"sizes_of_spin_moments_μB": {"Cr": 2.03}}, "without_it_on_the_same_k_points": {"sizes_of_spin_moments_μB": {"Cr": 2.02}}, "list_of_orders": [{"order": "the ground state's order (spins opposed in all of the Cr–Cr pairs at 4.36 Å and none at 5.44 Å)", "energy_meV_per_magnetic_atom": -48}, {"order": "spins opposed in all of the Cr–Cr pairs at 4.36 Å and 2/3 at 5.44 Å", "energy_meV_per_magnetic_atom": -12.8}, {"order": "parallel spins (1.5 μB on Cr)", "energy_meV_per_magnetic_atom": 0}, {"order": "spins opposed in none of the Cr–Cr pairs at 4.36 Å and 2/3 at 5.44 Å (1.4 μB on Cr)", "energy_meV_per_magnetic_atom": 34}]}, "ground_state": {"method": "r²SCAN", "program": "dft", "energy_above_hull_meV_per_atom": 37}, "notes_on_the_results": {"notes": ["By their coarse meshes of k-points, the list's energies can be several meV off.", "Spins are opposed in all of the Cr–Cr pairs at 4.36 Å and in none at 5.45 Å. The spins form alternating (001) layers, 4.4 Å apart.", "This is the lowest state found from nine collinear starts. The list's distances and energies, per Cr, are from rougher runs with fewer k-points, on the structure relaxed from parallel spins. With the two compared states relaxed and with the full k-points, this state lies 52 meV per Cr below parallel spins. The list leaves out the state without moments, which lies at +80."]}}